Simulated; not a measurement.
{"formula": "Y2TiO5", "space_group": "Pnma", "property": "point defect", "of": {"defect": "interstitial Y"}, "method": {"name": "HSE06 supercell at one k-point, with the atoms held where r²SCAN left them after a search in PBEsol, and corrected for its size, with a higher spin's energy counted from its closed shell's by a second code", "program": "VASP 6.6.1, with our DFT code for the band gap and the permittivities, our DFT code for the energy of a higher spin against its closed shell, and pydefect 0.10.1 for the correction", "known_error": "This sort of defect wasn't checked systematically, but donors' levels deeper than 0.1 eV were 0.3 eV from measured ones on average, and anion vacancies' 0.5 eV. None of those checks against measurement had a state whose energy was counted from its closed shell's by a second code, as one is here."}, "notes": ["Charges from +3 to +1 were calculated, in a supercell of 96 atoms whose images lie 10.3 Å apart. There, at one mean-value k-point, away from Γ, VASP relaxed eight defect structures with PBEsol, and then, with r²SCAN, the best at each charge that the defect held. A relaxation stops, often at its first step in the second functional, once it is predicted to gain under 4 meV more in the first or 8 meV in the second, and that gain is counted. One that runs out of steps may have up to 50 meV left. The size correction (after Kumagai and Oba) uses a static permittivity of 12.9 to 17.0 by axis.", "In such a compound of Ti, HSE06's gap may be too wide as well as too narrow, and the levels' depths err with it.", "The remaining notes are on the crystal's structure and ground state.", "In a wide-gap oxide of Ti, V, Nb, Ta, Mo or W, the gap in r²SCAN is typically 0 to 15% below the measured edge of absorption, by our tests."], "caution": "Some of these results are doubtful; see the notes after them.", "structure": {"cell": {"a": 10.34, "b": 3.687, "c": 11.242}, "sites": [["Y", "4c", 0.1158, 0.25, 0.2232], ["Y", "4c", 0.1363, 0.25, 0.5563], ["Ti", "4c", 0.1735, 0.25, 0.8809], ["O", "4c", 0.0063, 0.25, 0.846], ["O", "4c", 0.2248, 0.25, 0.0429], ["O", "4c", 0.256, 0.25, 0.7299], ["O", "4c", 0.2653, 0.25, 0.3836], ["O", "4c", 0.4944, 0.25, 0.1052]], "relaxed_in": "r²SCAN", "starting_structure": "a calculated one from the Materials Project"}, "values": {"host_band_gap_eV": 5.19, "stable_charges": [3, 2, 1, 0], "further_charges_may_be_stable": true, "transition_levels": [{"charges": "+3/+2", "above_valence_band_eV": 3.6, "below_conduction_band_eV": 1.59}, {"charges": "+2/+1", "above_valence_band_eV": 4.06, "below_conduction_band_eV": 1.12}, {"charges": "+1/0", "above_valence_band_eV": null, "below_conduction_band_eV": null}]}, "ground_state": {"method": "r²SCAN", "program": "our DFT code", "energy_above_hull_meV_per_atom": 0, "magnetic_order": "none"}, "notes_on_the_results": {"notes": ["VASP then ran HSE06 on three of the defect's structures and on the perfect cell, with the atoms held. Those are the states that were stable in r²SCAN or might become so, and the hybrid hasn't tested any other charge. The valence-band top is the perfect cell's highest level, moved by r²SCAN's step from its k-point to the true top, and the gap of 5.2 eV is HSE06's by our DFT code.", "As the Fermi level rises through the gap, the defect's charge goes from +3 to +2, then +1, then 0. (+3/+2) lies 3.60 eV above the valence-band top and 1.59 eV below the conduction-band bottom. (+2/+1) lies 4.06 eV above the valence-band top and 1.12 eV below the conduction-band bottom. (+1/0) isn't settled: at a charge of 0, a further electron may well be held like the one before it, but this method can't show by how much. It isn't known whether the defect can turn negative.", "At a charge of +3, it has 7 O at 2.18 to 2.43 Å. At a charge of +2, with one unpaired electron and 74% of the atoms' spin on one Ti, it has 7 O at 2.21 to 2.46 Å. At a charge of +1, with two unpaired electrons and 62% of the atoms' spin on two Ti, it has 7 O at 2.22 to 2.43 Å.", "Where a closed shell's last filled and first empty orbitals lay close in energy and were at least partly localised, our DFT code relaxed it in r²SCAN both without spin and as a triplet. For the charge of +1, where they lay 0.19 eV apart, the triplet was then relaxed in VASP too, and there it lies 0.32 eV lower than the closed shell, and so takes its place. Our DFT code then ran HSE06 on both spins, each held at its own structure in r²SCAN. The higher spin's energy is VASP's for the closed shell plus our DFT code's difference, and its atoms' spins are our DFT code's, by Hirshfeld's partition. In HSE06 the triplet at +1 is 0.62 eV lower than the closed shell, and takes its place. No state with opposed spins and no net moment was sought.", "At a charge of +1, HSE06 leaves a force of 1.0 eV/Å, net of any in the perfect cell, on an atom, so that state might gain up to some tenths of an eV by relaxing.", "Each charge's spin was chosen in PBEsol, unless a triplet was run as above, and at a k-point that splits degenerate levels, so a higher one may be the true one. Only its likeliest places were calculated, so a lower one may have been missed. Only the nearest neighbours are listed, so longer bonds may be left out."]}, "run_times": {"this_property": ["Our DFT code, r²SCAN single point (32 atoms, 24 k-points): 18 s on 4 vCPUs (AMD EPYC).", "Our DFT code, HSE06 single point with band energies (32 atoms, 12 k-points, bands at 3 k-points): 1.8 min on 16 vCPUs (AMD EPYC).", "Our DFT code, r²SCAN single point with band energies (32 atoms, 48 k-points, bands at 4 k-points): 40 s on 4 vCPUs (AMD EPYC).", "Our DFT code, r²SCAN DFPT Γ-point phonons, permittivity and Born charges with their ground state (32 atoms, 24 k-points, further k-points of its own for the field's response): 83 s on 16 vCPUs (AMD EPYC).", "pydefect, finite-size charge corrections, 17 runs: 2 to 4 s each on 4 vCPUs, summing to 49 s.", "Our DFT code, r²SCAN relaxation of a supercell's atoms, to compare its spins, 2 runs (97 atoms, 1 k-point): 3.9 min (3 steps) and 14 min (spin-polarised, 5 steps) on 4 vCPUs (Intel Xeon).", "Our DFT code, HSE06 single point of a supercell, to compare its spins, 2 runs (97 atoms, 1 k-point): 13 min and 21 min (spin-polarised) on 4 vCPUs (Intel Xeon).", "Its runs, timed or not, include those on the perfect crystal, and the semilocal search for the defect's structures."]}}